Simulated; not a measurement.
{"formula": "IrAl", "space_group": "Pm-3m", "property": "thermal expansion", "method": {"name": "the quasi-harmonic approximation to first order (Grüneisen's relation), by finite displacements in r²SCAN", "program": "The DFT code for the forces and stresses, with our own scripts for the phonons and their sums", "known_error": "In our test of r²SCAN on 24 metals, mostly elements, the mean coefficient near 300 K was typically 10% from the measured one, and nine in ten were within 27%."}, "notes": ["The phonons are frozen waves at 5 special wavevectors, in supercells of up to 8 atoms, with the crystal pulled and pushed by up to 0.8%.", "The modes and the stiffness are kept as at 0 K, so above 300 K a real crystal's coefficient usually rises further than these do.", "The full quasi-harmonic approximation, which lets the crystal soften as it swells and here, as a simplification, takes each frequency as a straight line in the strain, is no surer than the first order.", "In our test, a finer set of wavevectors typically moved the Grüneisen parameter of a group of modes by under 0.1, but by up to 0.4, and its mean frequency by up to 6%.", "The listed modes are at the volume of 0 K, and their Grüneisen parameters are for pressure from all sides. A single mode's is less sure than a group's, above all at a low frequency.", "Left out are defects, melting and other changes of phase, and any anharmonicity beyond the modes' shift with strain.", "A mean coefficient is over the directions, and at one temperature unless a range is named. The bulk moduli are Reuss's bound. Those at 0 and 300 K are the static lattice's at those temperatures' volumes, so they have only the softening that comes from swelling. The modes are grouped by frequency, and their Grüneisen parameters are weighted by heat capacity. Those, the thermal pressures and any compliances are at the volume of 0 K with zero-point motion, and the mean coefficient is the thermal pressure over three times the modulus there.", "Wavevectors q are in the reciprocal axes of the conventional cell.", "The values leave out spin–orbit coupling."], "values": {"mean_linear_expansion_at_300_K_1e-6_per_K": 7.6, "mean_linear_expansion_by_temperature_1e-6_per_K": {"100 K": 4.1, "200 K": 6.7, "300 K": 7.6, "400 K": 8.0, "500 K": 8.2, "700 K": 8.4, "1000 K": 8.6, "1300 K": 8.7}, "mean_linear_expansion_from_300_to_1000_K_1e-6_per_K": 8.3, "fully_quasi_harmonic_expansion_at_300_K_1e-6_per_K": 7.9, "electrons_part_of_expansion_1e-6_per_K": 0.1, "mean_gruneisen_parameter_at_300_K": 2.04, "mean_frequency_by_half_of_the_modes_cm-1": {"lower": 129, "upper": 330}, "gruneisen_parameter_by_half_of_the_modes": {"lower": 2.0, "upper": 2.0}, "part_of_mean_expansion_by_half_of_the_modes_1e-6_per_K": {"lower": 4.1, "upper": 3.4}, "thermal_pressure_at_300_K_MPa_per_K": 5.6, "zero_point_swelling_percent_of_volume": 0.41, "volume_at_300_K_Å3_per_atom": 13.52, "density_at_300_K_g_per_cm3": 13.46, "static_bulk_modulus_GPa": 250, "bulk_modulus_at_0_K_GPa": 246, "bulk_modulus_at_300_K_GPa": 242, "heat_capacity_at_constant_pressure_at_300_K_J_per_K_mol_atoms": 22.7, "specific_heat_at_300_K_J_per_g_K": 0.207, "electrons_part_of_heat_capacity_J_per_K_mol_atoms": 0.2, "calculated_wavevectors": [{"at": "q = (1/4, 0, 0)", "percent_of_zone": 12.5, "modes_as_cm-1_and_gruneisen_parameter": [[80, 2.0], [80, 2.0], [130, 2.0], [296, 2.17], [296, 2.17], [386, 1.81]]}, {"at": "q = (1/4, 1/4, 0)", "percent_of_zone": 25.0, "modes_as_cm-1_and_gruneisen_parameter": [[98, 2.1], [103, 1.6], [146, 2.2], [291, 2.16], [320, 2.22], [368, 1.7]]}, {"at": "q = (1/2, 1/4, 0)", "percent_of_zone": 25.0, "modes_as_cm-1_and_gruneisen_parameter": [[117, 2.2], [132, 2.1], [157, 1.8], [288, 2.12], [325, 2.09], [381, 1.81]]}, {"at": "q = (1/2, 1/4, 1/4)", "percent_of_zone": 25.0, "modes_as_cm-1_and_gruneisen_parameter": [[137, 1.9], [137, 2.5], [152, 1.8], [314, 2.22], [324, 1.89], [358, 1.91]]}, {"at": "q = (1/2, 1/2, 1/4)", "percent_of_zone": 12.5, "modes_as_cm-1_and_gruneisen_parameter": [[140, 2.5], [156, 2.0], [156, 2.0], [315, 2.0], [344, 2.01], [344, 2.01]]}]}, "measured": ["Measured: density 13.709 g/cm³ (X-ray)."], "structure": {"cell": {"a": 2.993}, "sites": [["Ir", "1a", 0, 0, 0], ["Al", "1b", 0.5, 0.5, 0.5]], "relaxed_in": "r²SCAN", "starting_structure": "a calculated one from the Materials Project"}, "ground_state": {"method": "r²SCAN", "program": "dft", "energy_above_hull_meV_per_atom": 0, "magnetic_order": "none"}, "notes_on_the_results": {"notes": ["The wavevectors were chosen by the learned potentials PET-OMAD and PET-MAD, which give 8.5 and 8.9 × 10⁻⁶/K for the mean coefficient, on structures that the potentials relaxed and DFT didn't. In our tests such a set typically missed a denser one's mean coefficient by 1%, and one time in ten by 4%.", "No mode at these wavevectors has a negative Grüneisen parameter.", "In DFT the crystal has no imaginary mode at the wavevectors that were calculated for these numbers, near the volume that zero-point motion gives it. The electrons are smeared by 0.25 eV, which can hide an instability that comes from states near the Fermi level. The crystal is stable throughout the zone in the learned potentials PET-OMAD, PET-MAD and PET-OMat, on structures that the potentials relaxed and DFT didn't.", "A separate calculation of its harmonic spectrum, by frozen waves, found no imaginary mode at its own wavevectors."]}, "run_times": {"this_property": ["The learned potential PET-OMAD, relaxation, and quasi-harmonic phonons in supercells (2-atom unit cell): 40 s on 4 vCPUs (AMD EPYC).", "The learned potential PET-MAD, relaxation, and quasi-harmonic phonons in supercells (2-atom unit cell): 47 s on 4 vCPUs (AMD EPYC).", "The learned potential PET-OMat, relaxation, and quasi-harmonic phonons in supercells (2-atom unit cell): 33 s on 4 vCPUs (AMD EPYC).", "r²SCAN single point, 16 runs: from 8 s (2 atoms, 8,788 k-points) to 29 s (8 atoms, 280 k-points) on 4 vCPUs (AMD EPYC), summing to 5.2 min.", "Together these used 29 vCPU-minutes."]}}